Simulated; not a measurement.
{"material": "amorphous SiO₂/largely crystalline HfO₂ with an oxide layer of Nb, at 3.6×10¹⁴ cations/cm²", "family": "thinner and thicker dipole layers between amorphous silica and largely crystalline hafnia", "design": {"dopant": "Nb", "codopant": null, "share": 50, "cations": 4}, "added_cations_1e14_per_cm2": {"Nb": 3.63}, "method": "Learned potentials made this structure. NEP89 quenched the two films, and PET-MAD relaxed them, and then, with every mass set to 25 u, melted the middle of the stack at 5000 K, held it at 3200 K for 4.5 ps, cooled it to 1400 K in 9 ps and then to 100 K, and relaxed it. r²SCAN at 500 eV (PAW, Γ point, dipole correction) then relaxed it for up to 12 steps, towards 0.12 eV/Å. Atoms tagged 0 stayed where the potentials put them, and those tagged 2 moved as one body. The undoped stacks' and crystalline oxides' values were calculated beforehand in the DFT code, with the same PAW files. A threshold shift is the vacuum step of a blank, which is the same stack with a layer of HfO₂, less this stack's. The blank's layer has as many cations as this one. What HSE06 adds to the blank is taken from a blank with eight. No cell was tested for whether bonds still join the silica to the hafnia.", "check_against_measurements": "At this dose the method failed its check. With La, Al and Y, mean shifts from the blank were 0.165 V off, where predicting no shift gives 0.166, though the three came out in the measured order. From the stack with no layer, which wasn't the check's zero, they were 0.05 V off. The measured values were interpolated or scaled from other doses, and the other elements and quantities are unchecked at this one. No measured shift was compared for Nb.", "limits": "There is no silicon channel, gate metal or fixed charge, and the layer was put at the interface by hand. The potentials have no explicit long-range electrostatics. PET-MAD's energies favour large dipoles more than r²SCAN's do, so it probably exaggerates differences between layers. The slab's free faces can set its gap. The melt's height is fixed by an assumed volume for each oxide, which the added thickness mostly repeats.", "note": "This is one small glass. Its step scatters from glass to glass by 0.6 to 1.2 V, depending on the layer, so only the mean of many is a prediction. A state's shares are as the DFT code divides it among the atoms, and another division would give other shares.", "zero_of_the_shifts": "The blank only adds HfO₂ to HfO₂, which should shift nothing, yet its vacuum step lies 0.21 ± 0.05 V from that of the stack with no layer, for an unknown cause. So the zero of these shifts is unsure by about that much, and those from the blank were mostly more negative than the measured ones.", "threshold_shift_of_all_cells_V": {"mean": -0.245, "standard_error": 0.067, "cells": 128, "mean_from_the_stack_with_no_layer": -0.032}, "r2SCAN": {"vacuum_step_hafnia_less_silica_eV": -1.43, "slab_gap_eV": 3.771, "highest_filled_state_shares": {"Si": 0.0, "O": 0.93, "Hf": 0.06, "Nb": 0.01}, "lowest_empty_state_shares": {"Si": 0.0, "O": 0.32, "Hf": 0.11, "Nb": 0.57}, "threshold_shift_V": 0.419, "largest_force_left_eV_per_angstrom": 0.269, "dopants": {"Nb": {"effective_coordination_number": 4.03, "oxygen_bond_angstrom": 1.895, "share_of_its_oxygens_on_Si": 0.16, "share_of_its_oxygens_on_Hf": 0.74}}, "Si_O_Si_bridges": 46, "oxygens_on_one_Si": 4, "O_O_bonds": 0}, "structure_from_the_learned_potentials": {"cell_angstrom": [10.5, 10.5, 28.0], "elements": "Si O Si Si Si O O O O Si O O Si O O O O O Si O O Si O O Si Si O Si O Si O O O O Si O O Si O Si O O O Si Si O Si Si Si O Si O O O Si O O O O O O O O Si O O O O O Si O O Hf O Hf O O O O O O Hf O O O Hf Hf O Hf O O Hf Hf Hf O O Hf O Hf O O Hf Hf Hf O Hf O O O Hf O O Hf Hf Hf O O O O O O Hf O O Hf O O O O O O O O O O Hf O O Hf Hf O O O O O Nb O O O Nb O O O Nb O Nb O O", "tags": "00001001110001000001110011011001110110111000011011000011100110111100100022121212221221212222211121112112212222112212212112211122222111111211111111111111111111", "positions_angstrom": [[8.664, 9.329, 6.153], [10.185, 8.838, 6.092], [7.684, 6.596, 6.006], [7.259, 2.282, 8.432], [7.761, 8.779, 11.567], [2.057, 10.131, 6.074], [5.978, 1.662, 7.638], [2.552, 5.542, 11.266], [4.193, 7.447, 12.052], [2.839, 2.357, 9.031], [9.453, 3.037, 5.16], [3.985, 9.291, 7.55], [4.941, 5.082, 6.18], [10.156, 10.45, 9.528], [10.035, 4.465, 7.408], [1.264, 8.725, 8.138], [8.048, 9.364, 7.673], [1.68, 3.224, 8.206], [7.469, 8.053, 8.473], [3.832, 10.199, 12.275], [3.602, 7.35, 9.507], [3.308, 10.496, 10.745], [6.226, 5.941, 5.663], [8.746, 0.332, 5.543], [5.251, 4.426, 9.144], [3.844, 6.432, 10.838], [8.416, 2.32, 7.317], [9.041, 0.743, 10.429], [4.107, 3.305, 9.24], [5.539, 1.998, 6.093], [4.389, 0.881, 5.822], [10.439, 5.863, 12.04], [0.059, 7.971, 10.425], [7.786, 1.302, 9.582], [3.386, 0.126, 6.864], [2.843, 1.554, 10.492], [0.499, 4.81, 9.849], [2.026, 5.938, 6.027], [8.434, 10.248, 11.538], [4.754, 8.844, 12.684], [6.72, 3.702, 9.06], [6.88, 1.986, 5.17], [7.811, 8.13, 5.405], [4.512, 8.522, 8.851], [0.859, 4.606, 8.322], [9.674, 2.027, 11.17], [10.18, 2.602, 12.593], [1.22, 8.806, 6.516], [1.049, 4.928, 11.364], [5.073, 5.42, 10.426], [9.922, 4.499, 5.78], [8.8, 5.603, 5.384], [1.813, 5.718, 7.628], [5.887, 7.891, 8.332], [10.308, 7.475, 11.967], [0.969, 3.531, 12.194], [6.303, 8.905, 12.224], [4.932, 5.23, 7.783], [3.539, 5.602, 5.561], [1.981, 9.636, 10.484], [10.433, 1.338, 13.573], [0.9, 5.006, 5.263], [4.549, 9.78, 9.924], [0.719, 9.2, 9.6], [7.742, 8.187, 10.043], [8.767, 7.814, 12.378], [4.967, 3.49, 5.869], [1.839, 7.519, 5.774], [0.902, 7.975, 13.018], [8.409, 1.913, 5.746], [7.998, 6.759, 7.621], [3.024, 1.074, 8.107], [6.268, 5.304, 21.315], [7.379, 3.555, 21.024], [4.796, 10.497, 18.743], [10.1, 0.052, 20.827], [0.792, 1.842, 19.148], [7.71, 1.806, 22.838], [7.108, 5.216, 15.251], [4.901, 1.802, 22.79], [10.1, 3.548, 20.822], [3.603, 0.052, 22.413], [10.07, 9.24, 15.002], [2.131, 0.051, 21.021], [7.381, 0.057, 21.025], [2.062, 8.773, 17.58], [1.016, 1.802, 21.304], [5.992, 5.296, 19.169], [1.018, 8.802, 21.306], [2.459, 8.803, 22.836], [2.458, 1.804, 22.83], [8.855, 3.552, 22.411], [1.017, 5.301, 21.305], [9.938, 3.625, 18.641], [6.329, 0.028, 17.316], [4.792, 1.188, 15.072], [6.268, 8.806, 21.313], [3.291, 3.512, 17.064], [9.813, 7.066, 18.645], [5.858, 7.006, 17.194], [4.852, 0.055, 20.83], [4.546, 7.037, 18.774], [2.112, 5.216, 17.264], [8.855, 0.054, 22.413], [7.712, 5.303, 22.84], [2.105, 1.873, 17.398], [10.153, 1.803, 22.783], [4.902, 5.303, 22.789], [2.13, 7.052, 21.022], [6.265, 1.805, 21.314], [8.737, 1.842, 18.711], [0.71, 0.108, 17.232], [3.604, 7.051, 22.414], [3.601, 3.552, 22.413], [9.926, 0.121, 18.785], [10.098, 7.051, 20.823], [4.901, 8.802, 22.786], [3.487, 8.881, 19.049], [2.458, 5.302, 22.835], [3.464, 10.434, 17.063], [6.055, 1.771, 19.165], [8.857, 7.052, 22.414], [7.711, 8.808, 22.84], [8.679, 3.822, 16.77], [4.623, 3.502, 18.694], [3.512, 5.202, 18.907], [4.85, 7.052, 20.83], [10.153, 5.3, 22.78], [4.85, 3.552, 20.831], [2.13, 3.554, 21.018], [10.153, 8.797, 22.782], [0.56, 7.291, 17.113], [0.661, 8.829, 19.196], [5.994, 8.75, 19.164], [0.782, 3.468, 17.143], [0.898, 7.378, 14.929], [0.723, 5.357, 19.006], [7.38, 7.056, 21.03], [7.266, 1.805, 17.35], [7.143, 5.323, 17.474], [3.525, 1.728, 18.864], [8.708, 9.121, 18.337], [8.69, 5.226, 18.9], [3.089, 7.06, 17.384], [7.294, 8.862, 15.467], [3.559, 10.48, 15.067], [1.91, 1.15, 15.333], [9.065, 3.498, 13.412], [4.524, 8.982, 14.271], [10.402, 0.44, 15.273], [9.732, 6.096, 14.853], [1.916, 5.748, 15.368], [6.119, 3.472, 17.258], [7.133, 8.564, 17.133], [8.364, 6.965, 17.217], [8.76, 4.608, 14.951], [2.138, 8.852, 15.545], [8.853, 1.092, 16.121]]}, "structure_after_r2SCAN": {"cell_angstrom": [10.5, 10.5, 28.0], "elements": "Si O Si Si Si O O O O Si O O Si O O O O O Si O O Si O O Si Si O Si O Si O O O O Si O O Si O Si O O O Si Si O Si Si Si O Si O O O Si O O O O O O O O Si O O O O O Si O O Hf O Hf O O O O O O Hf O O O Hf Hf O Hf O O Hf Hf Hf O O Hf O Hf O O Hf Hf Hf O Hf O O O Hf O O Hf Hf Hf O O O O O O Hf O O Hf O O O O O O O O O O Hf O O Hf Hf O O O O O Nb O O O Nb O O O Nb O Nb O O", "tags": "00001001110001000001110011011001110110111000011011000011100110111100100022121212221221212222211121112112212222112212212112211122222111111211111111111111111111", "positions_angstrom": [[8.664, 9.329, 6.153], [10.185, 8.838, 6.092], [7.684, 6.596, 6.006], [7.259, 2.282, 8.432], [7.858, 8.77, 11.529], [2.057, 10.131, 6.074], [5.978, 1.662, 7.638], [2.596, 5.611, 11.26], [4.251, 7.484, 12.064], [2.845, 2.361, 9.031], [9.453, 3.037, 5.16], [3.985, 9.291, 7.55], [4.941, 5.082, 6.18], [10.202, 10.459, 9.48], [10.035, 4.465, 7.408], [1.264, 8.725, 8.138], [8.048, 9.364, 7.673], [1.68, 3.224, 8.206], [7.469, 8.053, 8.473], [3.909, 10.232, 12.272], [3.608, 7.364, 9.517], [3.334, 10.503, 10.744], [6.226, 5.941, 5.663], [8.746, 0.332, 5.543], [5.256, 4.433, 9.144], [3.9, 6.467, 10.848], [8.416, 2.32, 7.317], [9.115, 0.755, 10.407], [4.102, 3.32, 9.246], [5.539, 1.998, 6.093], [4.389, 0.881, 5.822], [10.528, 5.88, 12.086], [0.084, 7.954, 10.38], [7.848, 1.352, 9.601], [3.386, 0.126, 6.864], [2.868, 1.556, 10.491], [0.513, 4.86, 9.848], [2.026, 5.938, 6.027], [8.528, 10.234, 11.496], [4.871, 8.871, 12.653], [6.718, 3.701, 9.054], [6.88, 1.986, 5.17], [7.811, 8.13, 5.405], [4.512, 8.522, 8.851], [0.859, 4.606, 8.322], [9.831, 1.975, 11.182], [10.467, 2.532, 12.556], [1.22, 8.806, 6.516], [1.123, 4.962, 11.338], [5.106, 5.44, 10.42], [9.922, 4.499, 5.78], [8.8, 5.603, 5.384], [1.813, 5.718, 7.628], [5.887, 7.891, 8.332], [10.384, 7.5, 11.935], [1.171, 3.537, 12.1], [6.38, 8.914, 12.111], [4.932, 5.23, 7.783], [3.539, 5.602, 5.561], [2.008, 9.642, 10.489], [10.928, 1.313, 13.514], [0.9, 5.006, 5.263], [4.564, 9.781, 9.921], [0.748, 9.203, 9.593], [7.811, 8.144, 10.025], [8.85, 7.816, 12.376], [4.967, 3.49, 5.869], [1.839, 7.519, 5.774], [1.035, 8.123, 12.846], [8.409, 1.913, 5.746], [7.998, 6.759, 7.621], [3.024, 1.074, 8.107], [6.983, 5.853, 21.04], [8.095, 4.103, 20.75], [5.514, 11.035, 18.441], [10.816, 0.601, 20.552], [1.505, 2.433, 18.843], [8.425, 2.354, 22.564], [7.804, 5.629, 15.03], [5.616, 2.35, 22.516], [10.815, 4.096, 20.548], [4.319, 0.6, 22.139], [10.417, 9.374, 15.07], [2.847, 0.6, 20.747], [8.096, 0.605, 20.751], [2.793, 9.289, 17.369], [1.731, 2.35, 21.029], [6.701, 5.847, 18.899], [1.733, 9.35, 21.032], [3.174, 9.351, 22.562], [3.174, 2.353, 22.555], [9.571, 4.1, 22.137], [1.733, 5.849, 21.03], [10.686, 4.163, 18.417], [7.122, 0.601, 17.102], [5.45, 1.523, 14.387], [6.984, 9.354, 21.038], [4.008, 4.107, 16.778], [10.502, 7.624, 18.407], [6.598, 7.52, 16.94], [5.567, 0.603, 20.556], [5.278, 7.585, 18.499], [2.825, 5.824, 17.015], [9.57, 0.603, 22.139], [8.427, 5.851, 22.566], [2.764, 2.505, 17.045], [10.868, 2.351, 22.509], [5.617, 5.852, 22.515], [2.845, 7.6, 20.748], [6.98, 2.354, 21.04], [9.426, 2.427, 18.687], [1.632, 0.589, 17.122], [4.319, 7.599, 22.14], [4.317, 4.1, 22.139], [10.613, 0.692, 18.457], [10.814, 7.599, 20.548], [5.617, 9.35, 22.512], [4.195, 9.431, 18.825], [3.174, 5.85, 22.561], [4.336, 10.746, 16.675], [6.738, 2.326, 18.919], [9.573, 7.601, 22.14], [8.427, 9.357, 22.566], [9.346, 4.094, 16.533], [5.318, 4.05, 18.411], [4.219, 5.779, 18.628], [5.566, 7.601, 20.556], [10.869, 5.848, 22.505], [5.566, 4.101, 20.557], [2.846, 4.102, 20.744], [10.869, 9.346, 22.508], [1.346, 7.687, 16.926], [1.404, 9.321, 18.93], [6.713, 9.282, 18.845], [1.49, 4.094, 16.863], [1.408, 7.743, 14.759], [1.447, 5.87, 18.813], [8.095, 7.604, 20.756], [8.046, 2.363, 17.261], [7.851, 5.876, 17.204], [4.242, 2.224, 18.445], [9.467, 9.566, 18.191], [9.406, 5.75, 18.576], [3.882, 7.652, 17.045], [7.734, 9.387, 15.215], [4.18, 10.926, 14.746], [2.624, 1.665, 15.105], [9.41, 3.424, 13.429], [4.813, 9.113, 14.232], [11.205, 0.459, 15.213], [10.521, 6.198, 14.828], [2.699, 6.331, 15.1], [6.833, 4.003, 17.038], [7.849, 9.099, 16.885], [9.091, 7.515, 16.916], [9.37, 4.838, 14.734], [2.355, 9.578, 15.231], [9.853, 1.259, 16.408]]}, "run_times": ["melt and quench of 2 cells with the learned potential PET-MAD, 64 runs (158 atoms): 1,985 to 5,702 s each on 4 vCPUs (AMD EPYC, Intel Xeon).", "r²SCAN relaxation, 128 runs (158 atoms): 85 to 743 s each on 16 vCPUs (AMD EPYC, Intel Xeon).", "HSE06 single point, 4 runs (158 atoms): 402 to 542 s each on 16 vCPUs (AMD EPYC)."]}